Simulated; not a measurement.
{"formula": "Pt2In14Ga3O8F15", "space_group": "R-3", "property": "electric field gradients and quadrupole couplings", "method": {"name": "r²SCAN", "program": "dft", "known_error": "In our tests on 74 crystals, 83 quadrupole couplings of various elements lay typically 10% from the measured ones, and within 25% four times in five, though small ones can be far off."}, "notes": ["The gradients are for atoms at rest. Vzz is the tensor's principal value of largest size. A coupling is the size of eQVzz/h, for the isotope's tabulated quadrupole moment Q (Stone, IAEA, INDC(NDS)-0833, 2021). A site's number counts its element's sites in the structure's order.", "Spin–orbit coupling is left out, which can move the gradients at and beside Pt and In. In our tests it moved some heavy elements' by next to nothing, and Bi's in Bi₂Se₃ by over half.", "The remaining notes are on the crystal's structure and ground state.", "In our tests on compounds of Rh, Ir, Pd, Pt or Au with oxygen or a halogen, the gap in r²SCAN was typically 30 to 50% narrower than HSE06's, which may itself be too wide."], "structure": {"cell": {"a": 7.112, "c": 45.682}, "sites": [["Pt", "6c", 0, 0, 0.1032], ["In", "6c", 0, 0, 0.3502], ["In", "18f", 0.0051, 0.4735, 0.4038], ["In", "18f", 0.0062, 0.5016, 0.1965], ["Ga", "3a", 0, 0, 0], ["Ga", "6c", 0, 0, 0.2001], ["O", "6c", 0, 0, 0.241], ["O", "18f", 0.0502, 0.5259, 0.8527], ["F", "3b", 0, 0, 0.5], ["F", "6c", 0, 0, 0.4457], ["F", "18f", 0.0143, 0.4786, 0.9479], ["F", "18f", 0.093, 0.6139, 0.643]], "relaxed_in": "r²SCAN", "starting_structure": "a calculated one from the Materials Project"}, "values": {"sites": {"Pt": {"Vzz_1e21_V_per_m2": null}, "In1": {"Vzz_1e21_V_per_m2": -0.62, "asymmetry": 0.0, "isotope": "115In", "quadrupole_coupling_size_MHz": 11.6, "highest_NQR_line_MHz": 1.93}, "In2": {"Vzz_1e21_V_per_m2": -18.5, "asymmetry": 0.3, "isotope": "115In", "quadrupole_coupling_size_MHz": 346, "highest_NQR_line_MHz": 57.3}, "In3": {"Vzz_1e21_V_per_m2": -15.2, "asymmetry": 0.55, "isotope": "115In", "quadrupole_coupling_size_MHz": 284, "highest_NQR_line_MHz": 46.1}, "Ga1": {"Vzz_1e21_V_per_m2": -0.28, "asymmetry": 0.0, "Vzz_axis": "along c", "isotope": "69Ga", "quadrupole_coupling_size_MHz": 1.15, "highest_NQR_line_MHz": 0.574}, "Ga2": {"Vzz_1e21_V_per_m2": 0.29, "asymmetry": 0.0, "Vzz_axis": "along c (towards a neighbouring O)", "isotope": "69Ga", "quadrupole_coupling_size_MHz": 1.2, "highest_NQR_line_MHz": 0.6}, "O1": {"Vzz_1e21_V_per_m2": 3.97, "asymmetry": 0.0, "isotope": "17O", "quadrupole_coupling_size_MHz": 2.45, "highest_NQR_line_MHz": 0.736}, "O2": {"Vzz_1e21_V_per_m2": 3.42, "asymmetry": 0.12, "isotope": "17O", "quadrupole_coupling_size_MHz": 2.12, "highest_NQR_line_MHz": 0.634}, "F1": {"Vzz_1e21_V_per_m2": -0.175, "asymmetry": 0.0}, "F2": {"Vzz_1e21_V_per_m2": -3.86, "asymmetry": 0.0}, "F3": {"Vzz_1e21_V_per_m2": -6.32, "asymmetry": 0.64}, "F4": {"Vzz_1e21_V_per_m2": 9.99, "asymmetry": 0.24}}}, "ground_state": {"method": "r²SCAN", "program": "dft", "energy_above_hull_meV_per_atom": 0, "magnetic_order": "none"}, "notes_on_the_results": {"notes": ["In 10²¹ V/m², Vzz comes out as −0.51 (asymmetry 0.00) at Pt. That isn't given as a value, since it's what is left of large parts that cancel, on which our codes have disagreed.", "By Löwdin's projections, Ga1's p orbital along the axis of Vzz holds 0.37 electrons, and the two across it 0.38 each on average; Ga2's p orbital along the axis of Vzz holds 0.43 electrons, and the two across it 0.43 each on average. These counts move charge from anions to cations, so they compare only between sites with like neighbours, and to about 0.03 electron. In our tests an imbalance of under 0.2 electron followed the gradient poorly."]}, "run_times": {"this_property": ["r²SCAN single point with electric field gradients (42 atoms, 64 k-points): 26 s on 16 vCPUs (AMD EPYC).", "r²SCAN single point (42 atoms, 64 k-points): 29 s on 16 vCPUs (AMD EPYC).", "Together these used 15 vCPU-minutes."]}}